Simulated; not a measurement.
{"formula": "ScMg4Rh5", "space_group": "P4/mmm", "property": "relaxed structure and formation energy", "method": {"name": "r²SCAN", "program": "dft", "known_error": "On alloys and other crystals with few anions or none in our tests, it missed measured formation enthalpies by 0.05 eV per atom and volumes by 1.5% on average. Its competing phases and elements may have used any of our builds. Put on one zero, their energies agreed within 0.13 meV per atom in nine of ten, but about one magnetic run in fifty ended in another state."}, "notes": ["A learned potential took the relaxation's first steps, and DFT finished it. No distortion of lower symmetry was looked for, except any that an order of spins or orbitals brings, so the crystal may be unstable against one.", "The hull is built from a list of measured and predicted phases of these elements, in the same method. Most of those were relaxed by a learned potential and then loosely by DFT, which in a few left the potential's cell as it was.", "In our tests the cohesive energies of 22 transition metals missed by 0.4 eV per atom on average, and a compound carries its elements' errors in proportion.", "The states at the Fermi level are averaged over about 0.1 eV.", "A label such as Mg1 counts that element's sites, in the structure's order.", "The formation energy is relative to hcp Sc (ferromagnetic in r²SCAN, unlike the real metal; the moments lower that metal by about 40 meV per Sc atom), hcp Mg and fcc Rh.", "Our list of phases has no other structure of this formula, so none was compared."], "structure": {"cell": {"a": 3.129, "c": 15.434}, "sites": [["Sc", "1a", 0, 0, 0], ["Mg", "2g", 0, 0, 0.2052], ["Mg", "2g", 0, 0, 0.4012], ["Rh", "1d", 0.5, 0.5, 0.5], ["Rh", "2h", 0.5, 0.5, 0.1021], ["Rh", "2h", 0.5, 0.5, 0.3015]], "relaxed_in": "r²SCAN", "before_relaxation": {"source": "a calculated one from the Alexandria database", "space_group": "P4/mmm", "cell": {"a": 3.154, "c": 15.593}, "sites": [["Sc", "1a", 0, 0, 0], ["Mg", "2g", 0, 0, 0.2058], ["Mg", "2g", 0, 0, 0.4011], ["Rh", "1d", 0.5, 0.5, 0.5], ["Rh", "2h", 0.5, 0.5, 0.1019], ["Rh", "2h", 0.5, 0.5, 0.3018]]}}, "values": {"formation_energy_eV_per_atom": -0.614, "energy_above_hull_meV_per_atom": 16, "cohesive_energy_eV_per_atom": 4.42, "band_gap_eV": 0.0, "states_at_fermi_level_per_eV_per_atom": 0.43, "unenhanced_sommerfeld_coefficient_mJ_per_K2_per_mol_of_atoms": 1.0, "density_g_per_cm3": 7.22, "volume_Å3_per_atom": 15.11, "magnetic_order": "none", "dimensions_of_bonding": 3, "is_polar": false, "nearest_neighbours_Å": {"Mg–Rh": 2.67, "Sc–Rh": 2.72}, "neighbours": {"Sc": "8 Rh at 2.72 Å, 4 Sc at 3.13 Å and 2 Mg at 3.17 Å", "Mg1": "8 Rh (4 at 2.67 and 4 at 2.72 Å), 5 Mg (1 at 3.03 and 4 at 3.13 Å) and 1 Sc at 3.17 Å", "Mg2": "8 Rh (4 at 2.69 and 4 at 2.70 Å) and 6 Mg (1 at 3.03, 1 at 3.05 and 4 at 3.13 Å)", "Rh1": "8 Mg at 2.69 Å and 6 Rh (2 at 3.06 and 4 at 3.13 Å)", "Rh2": "4 Sc at 2.72 Å, 4 Mg at 2.72 Å and 6 Rh (1 at 3.08, 4 at 3.13 and 1 at 3.15 Å)", "Rh3": "8 Mg (4 at 2.67 and 4 at 2.70 Å) and 6 Rh (1 at 3.06, 1 at 3.08 and 4 at 3.13 Å)"}, "lowest_mixture_of_other_formulas": [{"formula": "ScMg5Rh6", "space_group": "Cmmm", "share_of_atoms": 0.8, "formation_energy_eV_per_atom": -0.604, "structure_is_from": "Alexandria"}, {"formula": "ScMg2Rh3", "space_group": "P-3m1", "share_of_atoms": 0.2, "formation_energy_eV_per_atom": -0.731, "structure_is_from": "Alexandria"}], "energy_above_that_mixture_meV_per_atom": 16}, "notes_on_the_results": {"notes": ["The relaxed crystal is itself among the listed phases, one from Alexandria.", "No lower state came from starting with parallel or opposed spins."]}, "run_times": {"relaxation_and_ground_state": ["The learned potential PET-MAD, first guess at the structure, which DFT may not use (10 atoms): 11 s on 4 vCPUs (AMD EPYC).", "r²SCAN single point, 7 runs (10 atoms): from 11 s (256 k-points, spin-polarised, light settings) to 18 s (576 k-points) on 4 vCPUs (AMD EPYC), summing to 1.7 min.", "r²SCAN single point, 4 runs (20 atoms, 128 k-points, spin-polarised, light settings): 11 to 19 s each on 16 vCPUs (AMD EPYC), summing to 58 s.", "r²SCAN relaxation (10 atoms, 288 k-points, 5 steps): 9 s on 16 vCPUs (AMD EPYC).", "r²SCAN single point with band energies (10 atoms, 324 k-points, bands at 162 k-points): 9 s on 16 vCPUs (AMD EPYC).", "Together these used 28 vCPU-minutes."]}}